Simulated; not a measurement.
{"formula": "Na3Sc3CrO8", "space_group": "R-3m", "property": "relaxed structure and formation energy", "method": {"name": "r²SCAN+U (U = 1 eV on Cr)", "program": "dft", "known_error": "On oxides and halides with a U in our tests, it missed measured formation enthalpies by 0.03 eV per atom and volumes by 1% on average. Its competing phases and elements may have used any of our builds. Put on one zero, their energies agreed within 0.13 meV per atom in nine of ten, but about one magnetic run in fifty ended in another state."}, "notes": ["A learned potential took the relaxation's first steps, and DFT finished it. No distortion of lower symmetry was looked for, except any that an order of spins or orbitals brings, so the crystal may be unstable against one.", "The hull is built from a list of measured and predicted phases of these elements, in the same method. Most of those were relaxed by a learned potential and then loosely by DFT, which in a few left the potential's cell as it was.", "The energies of the metals with a U, and of O₂, F₂ and Cl₂, each have a shift that is fitted to measured formation enthalpies.", "A label such as O1 counts that element's sites, in the structure's order.", "The formation energy is relative to bcc Na, hcp Sc (ferromagnetic in r²SCAN, unlike the real metal; the moments lower that metal by about 40 meV per Sc atom), Cr's fitted energy and O₂'s fitted energy.", "Our list of phases has no other structure of this formula, so none was compared.", "Its gap is called direct or indirect in the zone of the magnetic cell, which is twice as large as the crystal's primitive cell and folds its bands.", "r²SCAN+U can choose the wrong magnetic order, or give one to a crystal that really has none."], "caution": "Some of these results are doubtful; see the notes after them.", "values": {"formation_energy_eV_per_atom": -2.943, "energy_above_hull_meV_per_atom": 66, "band_gap_eV": 0.98, "gap_is_direct": false, "least_direct_gap_eV": 1.09, "density_g_per_cm3": 3.55, "volume_Å3_per_atom": 11.96, "magnetic_order": "antiferromagnetic", "kind_of_order_is_decided_in_this_method": false, "net_moment_μB_per_formula_unit": 0.0, "dimensions_of_bonding": 3, "is_polar": false, "nearest_neighbours_Å": {"Cr–O": 1.95, "Sc–O": 2.09, "Na–O": 2.4}, "neighbours": {"Na": "6 O (4 at 2.40 and 2 at 2.41 Å) [NaO₆ octahedron, angles 73 to 107°]", "Sc": "6 O (2 at 2.09 and 4 at 2.13 Å) [ScO₆ octahedron, angles 77 to 103°]", "Cr": "6 O at 1.95 Å [CrO₆ octahedron, angles 86 to 94°]", "O1": "3 Sc at 2.09 Å and 3 Na at 2.41 Å", "O2": "1 Cr at 1.95 Å, 2 Sc at 2.13 Å and 2 Na at 2.40 Å"}, "shortest_distances_of_other_pairs_Å": {"Na–Na": 3.09, "Sc–Sc": 3.09, "Sc–Cr": 3.09, "Na–Sc": 3.24, "Na–Cr": 3.24}, "lowest_mixture_of_other_formulas": [{"formula": "NaScO2", "space_group": "R-3m", "share_of_atoms": 0.444, "formation_energy_eV_per_atom": -3.188, "structure_is_from": "the Materials Project"}, {"formula": "Sc2O3", "space_group": "Ia-3", "share_of_atoms": 0.222, "formation_energy_eV_per_atom": -3.946, "structure_is_from": "the Materials Project"}, {"formula": "NaCrO2", "space_group": "R-3m", "share_of_atoms": 0.178, "formation_energy_eV_per_atom": -2.273, "structure_is_from": "the Materials Project"}, {"formula": "Na2CrO4", "space_group": "Cmcm", "share_of_atoms": 0.156, "formation_energy_eV_per_atom": -2.0, "structure_is_from": "the Materials Project"}], "energy_above_that_mixture_meV_per_atom": 66}, "structure": {"cell": {"a": 6.185, "c": 16.249}, "sites": [["Na", "9d", 0.5, 0, 0.5], ["Sc", "9e", 0.5, 0, 0], ["Cr", "3a", 0, 0, 0], ["O", "6c", 0, 0, 0.2662], ["O", "18h", 0.1542, 0.8458, 0.0641]], "relaxed_in": "r²SCAN+U (U = 1 eV on Cr)", "before_relaxation": {"source": "a calculated one from the Alexandria database", "space_group": "R-3m", "cell": {"a": 6.247, "c": 16.539}, "sites": [["Na", "9d", 0.5, 0, 0.5], ["Sc", "9e", 0.5, 0, 0], ["Cr", "3a", 0, 0, 0], ["O", "6c", 0, 0, 0.2666], ["O", "18h", 0.1552, 0.8448, 0.0638]]}}, "notes_on_the_results": {"notes": ["The lowest orders that were compared lie within 1 meV per magnetic atom of each other, so in this method the crystal would order only below about 10 K, if at all, unless other pairs of spins couple more strongly.", "Through its 6 O, Na shares edges with 4 Na, 4 Sc and 2 Cr, and corners with 6 Sc. Through its 6 O, Sc shares edges with 4 Na, 4 Sc and 2 Cr, and corners with 6 Na. Through its 6 O, Cr shares edges with 6 Na and 6 Sc.", "The magnetic order is undecided, since the lowest states are too close to rank with confidence.", "The gap depends on the order: in r²SCAN+U and on the same k-points, another state, with a net moment of 2.0 μB per formula unit, has a gap that is 0.20 eV narrower.", "Occupations of the d shells' natural orbitals, out of 1 for each spin, with U = 1 eV on Cr: Cr, majority 0.98 × 2, 0.41 × 2, 0.29 and minority 0.33 × 2, 0.19, 0.15 × 2.", "The electrons with a U may settle in several states, and this is the lowest that a search found in this cell.", "In our tests on oxides of tetravalent or pentavalent Cr, so narrow a gap in r²SCAN with a U was typically a quarter of HSE06's. So it may be several times too narrow, though the only one that we could set against measurement was too wide."]}, "run_times": {"relaxation_and_ground_state": ["The learned potential PET-OMat, first guess at the structure, which DFT may not use (15 atoms): 7 s on 4 vCPUs (Intel Xeon).", "r²SCAN+U single point, 8 runs: from 15 s (15 atoms, 4×4×4 k-mesh, light settings) to 40 s (30 atoms, 18 k-points, spin-polarised, light settings) on 4 vCPUs (Intel Xeon), summing to 3.1 min.", "r²SCAN+U single point, 3 runs (30 atoms, spin-polarised): from 14 s to 20 s (both of those: 32 k-points, light settings) on 16 vCPUs, summing to 49 s.", "r²SCAN+U search for the lowest filling of the orbitals, 2 runs (spin-polarised, light settings): 49 s (30 atoms, 15 k-points) and 3.3 min (15 atoms, 16 k-points) on 4 vCPUs (Intel Xeon).", "r²SCAN+U relaxation (15 atoms, 100 k-points, spin-polarised, 6 steps): 8 s on 16 vCPUs (Intel Xeon).", "r²SCAN+U single point with band energies, 2 runs (30 atoms, 108 k-points, spin-polarised): 37 s (bands at 66 k-points) and 58 s (bands at 141 k-points) on 16 vCPUs (Intel Xeon).", "Together these used 70 vCPU-minutes."]}}